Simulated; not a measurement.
{"formula": "Na2CuSe2", "space_group": "Cmc2_1", "property": "relaxed structure and formation energy", "method": {"name": "r²SCAN", "program": "dft", "known_error": "On compounds other than oxides and halides in our tests, it missed measured formation enthalpies by 0.06 eV per atom and volumes by 1.6% on average. Its competing phases and elements may have used any of our builds. Put on one zero, their energies agreed within 0.13 meV per atom in nine of ten, but about one magnetic run in fifty ended in another state."}, "notes": ["A learned potential took the relaxation's first steps, and DFT finished it. No distortion of lower symmetry was looked for, except any that an order of spins or orbitals brings, so the crystal may be unstable against one.", "The hull is built from a list of measured and predicted phases of these elements, in the same method. Most of those were relaxed by a learned potential and then loosely by DFT, which in a few left the potential's cell as it was.", "In our tests the cohesive energies of 22 transition metals missed by 0.4 eV per atom on average, and a compound carries its elements' errors in proportion.", "The states at the Fermi level are averaged over about 0.1 eV.", "A label such as Na1 counts that element's sites, in the structure's order.", "The formation energy is relative to bcc Na, fcc Cu and trigonal Se.", "Our list of phases has no other structure of this formula, so none was compared."], "structure": {"cell": {"a": 4.079, "b": 15.407, "c": 7.074}, "sites": [["Na", "4a", 0, 0.0375, 0], ["Na", "4a", 0, 0.2042, 0.3119], ["Cu", "4a", 0, 0.4121, 0.138], ["Se", "4a", 0, 0.1638, 0.7098], ["Se", "4a", 0, 0.4424, 0.7953]], "relaxed_in": "r²SCAN", "before_relaxation": {"source": "a calculated one from the Alexandria database", "space_group": "Cmc2_1", "cell": {"a": 4.128, "b": 15.498, "c": 7.188}, "sites": [["Na", "4a", 0, 0.0381, 0], ["Na", "4a", 0, 0.2046, 0.3155], ["Cu", "4a", 0, 0.4118, 0.1384], ["Se", "4a", 0, 0.1638, 0.7087], ["Se", "4a", 0, 0.4421, 0.7964]]}}, "values": {"formation_energy_eV_per_atom": -0.814, "energy_above_hull_meV_per_atom": 56, "cohesive_energy_eV_per_atom": 3.03, "band_gap_eV": 0.0, "states_at_fermi_level_per_eV_per_atom": 0.71, "unenhanced_sommerfeld_coefficient_mJ_per_K2_per_mol_of_atoms": 1.68, "density_g_per_cm3": 4.0, "volume_Å3_per_atom": 22.23, "magnetic_order": "none", "list_of_orders": [{"order": "parallel spins", "energy_meV_per_magnetic_atom": -1.6}, {"order": "no moments", "energy_meV_per_magnetic_atom": 0}], "dimensions_of_bonding": 3, "is_polar": true, "nearest_neighbours_Å": {"Cu–Se": 2.41, "Na–Se": 2.83}, "neighbours": {"Na1": "5 Se (1 at 2.83, 2 at 2.90 and 2 at 2.94 Å) and 2 Cu at 2.97 Å [1 more Se at 3.44 Å]", "Na2": "5 Se (1 at 2.88, 2 at 2.97 and 2 at 3.05 Å) [distorted NaSe₅ square pyramid]", "Cu": "4 Se (2 at 2.41, 1 at 2.47 and 1 at 2.50 Å) and 2 Na at 2.97 Å [CuSe₄ tetrahedron, angles 106 to 116°]", "Se1": "2 Cu at 2.41 Å (116° apart) and 4 Na (1 at 2.83, 1 at 2.88 and 2 at 2.97 Å)", "Se2": "2 Cu at 2.47 and 2.50 Å (127° apart) and 6 Na (2 at 2.90, 2 at 2.94 and 2 at 3.05 Å)"}, "shortest_distances_of_other_pairs_Å": {"Na–Na": 3.39}, "lowest_mixture_of_other_formulas": [{"formula": "Na3Cu4Se4", "space_group": "Pbam", "share_of_atoms": 0.55, "formation_energy_eV_per_atom": -0.692, "structure_is_by_analogy": true}, {"formula": "Na2Se2", "space_group": "P6_3/mmc", "share_of_atoms": 0.3, "formation_energy_eV_per_atom": -0.997, "structure_is_from": "the Materials Project"}, {"formula": "Na2Se", "space_group": "Fm-3m", "share_of_atoms": 0.15, "formation_energy_eV_per_atom": -1.266, "structure_is_from": "the Materials Project"}], "energy_above_that_mixture_meV_per_atom": 56}, "notes_on_the_results": {"notes": ["Through its 5 Se, Na1 shares edges with 6 Na and 4 Cu, and corners with 11 Na (Na–Se–Na 107 to 149°) and 2 Cu. Through its 5 Se, Na2 shares edges with 4 Na and 3 Cu, and corners with 11 Na (Na–Se–Na 95 to 149°) and 4 Cu. Through its 4 Se, Cu shares edges with 7 Na, and corners with 6 Na and 4 Cu (Cu–Se–Cu 116 to 127°).", "The relaxed crystal is itself among the listed phases, one from Alexandria.", "This is the lowest state found from eight collinear starts. The list's distances and energies, per Cu, are from rougher runs with fewer k-points, on the structure relaxed from parallel spins. With the full k-points, and relaxed only where that promised a gain, the lowest of them loses its moments."]}, "run_times": {"relaxation_and_ground_state": ["The learned potential PET-MAD, first guess at the structure, which DFT may not use (10 atoms): 20 s on 4 vCPUs (Intel Xeon).", "r²SCAN single point, 7 runs (10 atoms): from 17 s (192 k-points, light settings) to 78 s (160 k-points, spin-polarised, light settings) on 4 vCPUs (Intel Xeon), summing to 5.0 min.", "r²SCAN single point, 7 runs (spin-polarised): from 17 s (20 atoms, 80 k-points, light settings) to 57 s (10 atoms, 160 k-points, light settings) on 16 vCPUs (Intel Xeon), summing to 3.8 min.", "r²SCAN relaxation, 2 runs (10 atoms, 162 k-points, spin-polarised, 4 steps): 28 to 30 s each on 16 vCPUs (Intel Xeon).", "r²SCAN single point with band energies (10 atoms, 240 k-points, bands at 208 k-points): 31 s on 16 vCPUs (Intel Xeon).", "Together these used 1.8 vCPU-hours."]}}